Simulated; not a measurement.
{"property": "XPS core-level shifts at a defect", "host": "α-Al₂O₃", "formula": "Al2O3", "space_group": "R-3c", "defect": "C on a site of O next to Zn on a site of Al", "symbol": "C_O–Zn_Al(+1)", "charge": 1, "series": ["Core-level shifts of Zn in α-Al₂O₃", "Core-level shifts of C in α-Al₂O₃", "Core-level shifts of the host's atoms around a guest on a site of O next to Zn on a site of Al in α-Al₂O₃"], "method": "Every value is calculated by DFT, and not measured, in the plane-wave PAW program VASP 6.6.1. The cell has 190 sites, on a lattice from r²SCAN in our DFT code, with one mean-value k-point, a cutoff of 410 eV, a finer grid for the density than usual and the PAW files Al_GW, C, O and Zn. The start is the lowest state of this charge in an earlier search of many sites, shapes and spins, in r²SCAN and HSE06. Its relaxation is in the meta-GGA r²SCAN, as a closed shell. That state's bonds, charges and core levels are used to choose at most three atoms, within 5.5 Å of the defect. On that structure, r²SCAN, the screened hybrid HSE06 and the GGA PBEsol give each one's binding energy as the difference of two total energies (ΔSCF), without and with a whole core hole. Its electron leaves the cell, the valence electrons relax, and the atoms and the other core electrons are held. The hole has no spin, and there is no spin–orbit coupling. Such an energy holds a constant of the PAW file, so only its shift is given, from a reference in the same supercell. Our own code aligns each cell with the perfect one by its far atoms' core levels, and takes out the potential of a charged defect's images, as Kumagai and Oba's point charges (Phys. Rev. B 89, 195205) in the crystal's calculated static permittivity. Bader charges are from critic2, with the smooth valence density summed in the whole density's basins, so they can differ from all-electron ones. The warm-ups start from neutral atoms' density, which in a charged cell draws a harmless warning from VASP's mixer (BRMIX).", "definitions": "A positive shift is to a higher binding energy. It's that between two peaks of one sample, with one Fermi level, in the limit of few defects. A defect that moves the Fermi level also moves all the peaks together, which isn't counted. A charged defect's own potential is counted, with no screening by free carriers or by a nearby defect of the other sign. The initial-state part is from the Kohn–Sham core level in the ground state, and the screening part is the rest, which is negative where the electrons screen the hole better than at the reference. The final state is the one that an SCF with a closed shell reached, and there are no satellites, widths or intensities. Few atoms lie beside a dilute defect, so a shift doesn't show that its peak could be seen. A small v is a vacancy.", "lab_check": "This method missed its lab check, whose mark was a mean miss of 25%. On 36 shifts of a host's atom with one or two known bonds changed, r²SCAN's mean miss was 0.63 eV, or 56% of the measured shifts' mean size (59% in HSE06 and 52% in PBEsol). Of the 34 that were measured at 0.3 eV or more, it gave 33 the right sign and 1 almost no shift, but it gave the smaller shift of Si–H in silicon the wrong sign. All are lines of O, C, Si, Ge or As, so no metal's line was checked, and none was measured at a lone defect in a bulk crystal. They are of the same bond at a surface, at an interface or in a film, where its strain, screening and charge differ. Our shift was too large in 13 of the 14 where our defect was charged (mostly O–H), and too small in 15 of the 22 where it was neutral. On 6 shifts between two forms of a guest, mostly in heavily doped or implanted samples, r²SCAN's mean miss was 2.55 eV (89%), with every sign right. Most of that miss is from two shifts in SiO₂ between forms of opposite charge, which it made about 2.5 times too large.", "known_error": "In our tests in r²SCAN, a cell about twice as large moved 35 shifts at 16 charged defects by a mean 0.02 eV (1.5% of their mean size) and at most 0.08, and 12 shifts at 6 neutral ones by a mean 0.04 eV (6%) and at most 0.15, at a deep defect in silicon. A cutoff of 600 eV with harder PAW files for the light elements moved 20 shifts by a mean 0.01 eV (0.7%). Like atoms' core levels in the perfect cells differ by up to 0.04 eV, and mostly by under 0.01, so a shift of under 0.1 eV means little. Searching 61 defects again, with three times the random moves, found a lower state at 7 of their 183 stable charges (4%).", "lines": [{"line": "Zn 2p", "atom": "Zn1", "which": "the defect's own Zn", "neighbours_in_r²SCAN": "5 O at 1.86 to 2.32 Å and 1 C at 2.01 Å", "Bader_charge_in_r²SCAN_e": 1.26, "against": "the line of Zn_Al(-1) in the same crystal", "shift_eV": {"r²SCAN": 1.25, "HSE06": 1.23, "PBEsol": 1.21}, "agreement_between_methods": "The three methods agree on the sign. They span 0.04 eV, or 3% of their mean size.", "parts_in_r²SCAN_eV": {"initial_state": 1.81, "screening": -0.56}, "alignment_and_images_included_in_r²SCAN_eV": 0.67, "reference_sites_in_r²SCAN": [{"neighbours": "6 O at 1.94 to 2.19 Å", "Bader_charge_e": 1.35}]}, {"line": "C 1s", "atom": "C2", "which": "the defect's own C", "neighbours_in_r²SCAN": "2 O at 1.56 to 1.57 Å, 1 Zn at 2.01 Å and 2 Al at 2.02 to 2.16 Å", "Bader_charge_in_r²SCAN_e": -0.4, "against": "the line of C_Al(+1) in the same crystal", "note": "With the hole in the reference the lowest empty level lies only 0.16 eV in r²SCAN and 0.13 eV in PBEsol above the highest filled one, at this k-point. So some charge may have fallen towards that hole, or another final state may lie close by, and this shift is less sure.", "shift_eV": {"r²SCAN": -5.62, "HSE06": -5.84, "PBEsol": -5.03}, "agreement_between_methods": "The three methods agree on the sign. They span 0.81 eV, or 15% of their mean size.", "parts_in_r²SCAN_eV": {"initial_state": -5.1, "screening": -0.52}, "alignment_and_images_included_in_r²SCAN_eV": 0.0, "reference_sites_in_r²SCAN": [{"neighbours": "3 O at 1.30 Å", "Bader_charge_e": 2.35}]}, {"line": "O 1s", "atom": "O4", "which": "the O whose bonds the defect changes most, or one of several such, which is on or near a site of its own, 1.6 Å from the nearest part of the defect", "neighbours_in_r²SCAN": "1 C at 1.57 Å, 2 Al at 1.84 to 1.94 Å and 1 Zn at 2.23 Å", "Bader_charge_in_r²SCAN_e": -1.37, "against": "the line of O in the perfect crystal", "shift_eV": {"r²SCAN": 1.33, "HSE06": 1.38, "PBEsol": 1.35}, "agreement_between_methods": "The three methods agree on the sign. They span 0.05 eV, or 4% of their mean size.", "parts_in_r²SCAN_eV": {"initial_state": 1.87, "screening": -0.54}, "alignment_and_images_included_in_r²SCAN_eV": 0.29, "reference_sites_in_r²SCAN": [{"neighbours": "4 Al at 1.86 to 1.97 Å", "Bader_charge_e": -1.68}]}], "structure_in_r²SCAN": {"shape": "One Zn lies 0.31 Å from a 6-fold site of Al, with 5 O at 1.86 to 2.32 Å and 1 C at 2.01 Å. One C lies between the sites, with 2 O at 1.56 to 1.57 Å, 1 Zn at 2.01 Å and 2 Al at 2.02 to 2.16 Å. A 4-fold site of O is empty, 1.75 Å from the Zn and 1.11 Å from the C. Those two atoms are 2.01 Å apart. Of the host's other atoms, these have drawn apart: O–Al from 1.97 to 2.57 Å.", "largest_force_eV_per_Å": 0.03, "triplet_above_the_closed_shell_at_this_structure_and_k_point_eV": 3.29, "nearest_and_most_shifted_atoms": {"columns": "atom, x, y and z (Å from the defect's middle), Bader charge (e), and initial-state shift (eV; Al 2p, C 1s, O 1s and Zn 2p) from its own site in the perfect crystal, or for one of the defect's own atoms from its reference", "rows": ["Zn1 0.775 -0.913 -0.074 +1.26 +1.81", "C2 -0.721 0.382 -0.399 -0.40 -5.10", "O3 -0.925 1.586 -1.362 -1.41 +2.32", "O4 -0.957 -0.738 -1.473 -1.37 +1.87", "O5 2.531 -1.072 0.506 -1.57 +0.20", "O6 -0.352 -2.401 0.522 -1.58 +0.11", "Al7 -1.884 0.373 1.254 +2.49 -0.03", "Al8 0.888 1.725 -0.907 +2.50 +0.35", "Al9 0.714 1.892 1.896 +2.50 +0.62", "O10 1.421 -2.205 -1.745 -1.63 -0.10", "O11 1.525 0.365 -1.861 -1.65 -0.32", "O12 -0.024 2.967 0.504 -1.68 +0.64", "Al13 -1.807 0.416 -2.633 +2.52 +0.52", "O14 2.132 1.753 0.475 -1.69 +0.79", "O15 -0.973 1.663 2.575 -1.68 +0.52", "O16 -2.591 -1.175 0.547 -1.68 +0.00", "O17 -2.412 1.717 -3.835 -1.68 +0.75", "Al18 -1.766 3.279 -3.104 +2.51 +0.63", "O19 -0.964 4.317 -1.682 -1.68 +0.72"]}, "references": {"C_Al(+1)": "One C lies 0.86 Å from a 6-fold site of Al, with 3 O at 1.30 Å.", "Zn_Al(-1)": "One Zn lies on a 6-fold site of Al, with 6 O at 1.94 to 2.19 Å."}, "primitive_cell_Å": ["-4.7596 0.0000 0.0000", "2.3798 -4.1219 0.0000", "-2.3798 1.3740 4.3321"], "supercell_matrix": [[-2, -3, -1], [0, 2, -1], [3, 0, -1]], "nearest_image_Å": 12.7}, "run_times": ["r²SCAN relaxation in VASP, with core levels and a triplet's single point, 3 runs (190 atoms): 609 to 1,253 s each on 16 vCPUs (AMD EPYC, Intel Xeon).", "r²SCAN relaxation of the perfect cell in VASP, with core levels (190 atoms): 185 s on 16 vCPUs (Intel Xeon).", "r²SCAN single point in VASP, and its Bader charges in critic2, 4 runs (190 atoms): 348 to 514 s each on 16 vCPUs (AMD EPYC, Intel Xeon).", "r²SCAN single points without a core hole and with each, in VASP, from a semilocal warm-up, 4 runs (190 atoms): 408 to 939 s each on 16 vCPUs (AMD EPYC, Intel Xeon).", "HSE06 single point without a core hole, in VASP, from a semilocal warm-up, 4 runs (190 atoms): 858 to 1,098 s each on 16 vCPUs (AMD EPYC, Intel Xeon).", "HSE06 single point with a core hole, in VASP, from a semilocal warm-up, 6 runs (190 atoms): 1,137 to 1,527 s each on 16 vCPUs (AMD EPYC, Intel Xeon).", "PBEsol single points without a core hole and with each, in VASP, from a semilocal warm-up, 4 runs (190 atoms): 243 to 436 s each on 16 vCPUs (AMD EPYC).", "PBEsol single point without a core hole, in VASP, from a semilocal warm-up (190 atoms): 137 s on 16 vCPUs (AMD EPYC)."]}